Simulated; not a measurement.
{"formula": "MgCdGe2P4", "space_group": "I-4", "property": "Seebeck coefficient against doping and temperature", "of": {"carriers": "holes"}, "method": {"name": "Boltzmann equation at a constant relaxation time, on HSE06's bands with spin–orbit coupling, as our own script fitted them to its levels and r²SCAN's", "program": "The DFT code and BoltzTraP2 26.3.1"}, "notes": ["BoltzTraP2 interpolated the bands from 481 k-points that symmetry leaves distinct, and misses further points near the edges by about 2 meV.", "Each mass is that of one parabolic band with as many holes and the same conductivity or Seebeck coefficient.", "The values without an axis are for grains of all orientations side by side.", "While one sign of carrier conducts, the coefficient depends on how the relaxation time changes with energy, and not on its length. The second set of values has scattering in proportion to the density of states, which in doped crystals missed measurements by more, nearly always falling short, and sometimes had the wrong sign.", "Doping only moves the Fermi level in the static crystal's bands, which is crude at 10²¹ per cm³. Phonon drag and polarons are left out, and whether the crystal can be so doped or so heated isn't calculated.", "The remaining notes are on the crystal's structure and ground state.", "The gap in r²SCAN is typically 20 to 30% too narrow, by our tests."], "caution": "Some of these results are doubtful; see the notes after them.", "structure": {"cell": {"a": 5.76, "c": 10.725}, "sites": [["Mg", "2a", 0, 0, 0], ["Cd", "2c", 0, 0.5, 0.25], ["Ge", "2b", 0, 0, 0.5], ["Ge", "2d", 0, 0.5, 0.75], ["P", "8g", 0.218, 0.2529, 0.6233]], "relaxed_in": "r²SCAN", "starting_structure": "a calculated one from the Open Quantum Materials Database"}, "values": {"net_doping_per_cm3": [1e+18, 1e+19, 1e+20, 1e+21], "seebeck_coefficient_microvolt_per_K": {"300 K": [435, 259, 142, 57], "600 K": [609, 414, 239, 106], "900 K": [694, 496, 306, 144]}, "seebeck_coefficient_with_scattering_by_density_of_states_microvolt_per_K": {"300 K": [308, 130, 48, 13], "600 K": [456, 264, 111, 29], "900 K": [551, 355, 176, 53]}, "seebeck_coefficient_by_axis_microvolt_per_K": {"a": {"300 K": [457, 277, 144, 56], "600 K": [616, 420, 240, 106], "900 K": [695, 498, 306, 144]}, "c": {"300 K": [406, 232, 137, 58], "600 K": [598, 404, 237, 107], "900 K": [690, 493, 305, 144]}}, "conductivity_over_relaxation_time_1e18_per_ohm_m_s": {"300 K": [0.06, 0.56, 4.9, 39], "600 K": [0.048, 0.47, 4.5, 37], "900 K": [0.04, 0.4, 3.9, 32]}, "conductivity_over_relaxation_time_by_axis_1e18_per_ohm_m_s": {"a": {"300 K": [0.051, 0.5, 4.8, 38], "600 K": [0.045, 0.45, 4.4, 36], "900 K": [0.039, 0.39, 3.8, 32]}, "c": {"300 K": [0.078, 0.69, 5.0, 42], "600 K": [0.052, 0.51, 4.7, 39], "900 K": [0.043, 0.42, 4.1, 34]}}, "fermi_level_below_the_valence_band_top_eV": {"300 K": [-0.05, 0.01, 0.1, 0.28], "600 K": [-0.2, -0.08, 0.06, 0.25], "900 K": [-0.38, -0.2, -0.01, 0.22]}, "conductivity_mass_in_electron_masses": {"300 K": [0.47, 0.5, 0.57, 0.71], "600 K": [0.59, 0.6, 0.63, 0.77], "900 K": [0.7, 0.71, 0.73, 0.87]}, "seebeck_mass_in_electron_masses": {"300 K": [0.63, 0.73, 1.2, 1.9], "600 K": [1.2, 1.3, 1.4, 1.9], "900 K": [1.6, 1.6, 1.7, 1.9]}, "highest_power_factor_over_relaxation_time_1e10_W_per_m_K2_s": {"300 K": 13, "600 K": 41, "900 K": 67}, "doping_at_that_power_factor_per_cm3": {"300 K": 1e+21, "600 K": 9e+20, "900 K": 1e+21}, "seebeck_coefficient_at_that_power_factor_microvolt_per_K": {"300 K": 57, "600 K": 112, "900 K": 146}, "with_a_coefficient_of_at_least_100_microvolt_per_K": {"highest_power_factor_over_relaxation_time_1e10_W_per_m_K2_s": {"300 K": 12}, "doping_at_that_power_factor_per_cm3": {"300 K": 3e+20}, "seebeck_coefficient_at_that_power_factor_microvolt_per_K": {"300 K": 101}}, "gap_of_these_bands_eV": 2.14}, "ground_state": {"method": "r²SCAN", "program": "dft", "energy_above_hull_meV_per_atom": 0, "magnetic_order": "none"}, "notes_on_the_results": {"notes": ["The bands are r²SCAN's, corrected by a fit to HSE06's own levels at 71 k-points. Near the edges the fit misses a point that is left out of it by about 15 meV, on average.", "The bands have a gap of 2.14 eV, against a gap of 1.75 eV in r²SCAN with spin–orbit coupling.", "Within 0.3 eV of their top, the valence bands have maxima at Γ (one valley), at Γ (one valley, 0.16 eV lower) and at Γ (one valley, 0.23 eV lower).", "The highest power factor is sought among the dopings of 10¹⁷ to 10²¹ per cm³ that give the coefficient the carriers' own sign, and leave the Fermi level within 0.5 eV of the gap. At 300 K it is still rising at one of those limits. At 300 K its coefficient is under 100 μV/K in size, so the carriers' own conduction of heat would leave a poor thermoelectric."], "on_the_method": {"known_error": "In our only tests with gaps over 1 eV in r²SCAN, on three oxides and TiCoSb, whose gaps reach 2.2 eV, it fell short of all 14 measured coefficients, typically by a third."}}, "run_times": {"this_property": ["r²SCAN+SOC single point with band energies, 7 runs (8 atoms, 4×4×4 k-mesh): from 11 s (bands at 33 k-points) to 49 s (bands at 130 k-points) on 16 vCPUs (AMD EPYC), summing to 2.7 min.", "r²SCAN+SOC single point with band energies, 2 runs (8 atoms, 4×4×4 k-mesh): 20 s (bands at 4 k-points) and 23 s (bands at 6 k-points) on 4 vCPUs (AMD EPYC).", "Gaussian-process model of a hybrid's correction to the bands, 4 runs: 2 to 5 s each on 4 vCPUs (AMD EPYC), summing to 15 s.", "HSE06+SOC single point with band energies, 3 runs (8 atoms, 3×3×3 k-mesh, light settings): from 89 s (bands at 20 k-points) to 2.5 min (bands at 25 k-points) on 16 vCPUs (AMD EPYC), summing to 6.4 min.", "BoltzTraP2, band interpolation and Boltzmann transport (8 atoms, 18 bands, 481 irreducible k-points): 26 s on 4 vCPUs (AMD EPYC).", "BoltzTraP2, band interpolation and search for valleys (8 atoms, 18 bands, 481 irreducible k-points): 20 s on 4 vCPUs (AMD EPYC).", "Together these used 2.6 vCPU-hours."]}}